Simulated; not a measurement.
{"formula": "CsAgCl2", "space_group": "Cmcm", "property": "electronic permittivity and Born charges", "method": {"name": "HSE06 perturbation theory, with the ions held, on the structure from r²SCAN+rVV10", "program": "dft", "known_error": "In our tests of HSE06 on 19 crystals without moments, the electronic permittivity was typically 2% from the measured one, and at worst 35% too low."}, "notes": ["The indices and the reflectance, at normal incidence, hold well below the gap and above the vibrations, and the polarisability is by Clausius and Mossotti's relation. A single permittivity is a mean over directions, and the single index and the reflectance follow from the mean electronic permittivity. The principal indices are listed lowest first, and the birefringence is their spread.", "Tensors have x along a and y in the plane of a and b, and a Born tensor is that of the atom at its site's listed position, with a row for each direction of the field. An element's sites are numbered in the structure's order.", "The structure's stability wasn't tested in HSE06.", "The remaining notes are on the crystal's structure and ground state.", "r²SCAN+rVV10 puts Cu's and Ag's filled d levels too high, so such a compound's gap is typically 1 to 2 eV too narrow, and can close."], "caution": "Some of these results are doubtful; see the notes after them.", "values": {"electronic_permittivity": 3.08, "refractive_index": 1.75, "principal_refractive_indices": [1.743, 1.755, 1.765], "birefringence": 0.022, "reflectance_below_the_gap": 0.075, "electronic_polarisability_Å3_per_formula_unit": 11.3, "electronic_permittivity_tensor": [[3.04, 0, 0], [0, 3.08, 0], [0, 0, 3.11]], "born_charges_e": [{"site": "Cs", "mean": 1.36, "tensor": [[1.38, 0, 0], [0, 1.39, 0], [0, 0, 1.32]]}, {"site": "Ag", "mean": 1.21, "tensor": [[1.17, 0, 0], [0, 1.16, 0], [0, 0, 1.3]]}, {"site": "Cl1", "mean": -1.25, "tensor": [[-1.09, 0, 0], [0, -1.48, 0], [0, 0, -1.18]]}, {"site": "Cl2", "mean": -1.32, "tensor": [[-1.45, 0, 0], [0, -1.07, 0], [0, 0, -1.43]]}]}, "structure": {"cell": {"a": 4.348, "b": 19.109, "c": 5.576}, "sites": [["Cs", "4c", 0, 0.0838, 0.25], ["Ag", "4c", 0, 0.3007, 0.25], ["Cl", "4c", 0, 0.4325, 0.25], ["Cl", "4c", 0, 0.724, 0.25]], "relaxed_in": "r²SCAN+rVV10", "starting_structure": "a measured one from the Crystallography Open Database"}, "ground_state": {"method": "r²SCAN+rVV10", "program": "dft", "energy_above_hull_meV_per_atom": 0, "magnetic_order": "none"}, "notes_on_the_results": {"notes": ["Those differ slightly, which adds to the error of any difference between the runs, and can by itself fail a check.", "The field's k-mesh was a little too coarse. So HSE06's response is corrected by two thirds of the change that r²SCAN shows from that mesh to a converged one, since HSE06's electronic permittivity changed by about that share in our tests. Uncorrected, the mean electronic permittivity is 3.06."]}, "run_times": {"this_property": ["HSE06 single point (8 atoms, 15 k-points): 8 s on 16 vCPUs (AMD EPYC).", "HSE06 DFPT permittivity and Born charges with their ground state (8 atoms, 15 k-points): 4.5 min on 16 vCPUs (AMD EPYC).", "r²SCAN DFPT permittivity and Born charges with their ground state (8 atoms, 15 k-points): 50 s on 4 vCPUs (AMD EPYC).", "r²SCAN DFPT permittivity and Born charges with their ground state (8 atoms, 40 k-points, further k-points of its own for the field's response): 31 s on 4 vCPUs (AMD EPYC).", "Together these used 79 vCPU-minutes."]}}